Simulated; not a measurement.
{"material": "amorphous Ni₅₇Zr₃₅Si₈", "nominal_atomic_percent": {"Ni": 57.0, "Si": 8.0, "Zr": 35.0}, "how_its_cells_were_made": "The learned potential PET-MAD-S 1.6 cooled 6 melts of about 100 atoms (starting temperature 2200 to 2400 K) at 24 to 26 K/ps, with its pressure corrected to DFT's, to 45% of their starting temperature, and then to 300 K in a few ps. VASP, in r²SCAN at one k-point, without spin, then relaxed each glass's atoms and volume at 0 K. So fast a quench leaves more disorder than a real glass has, and the composition may really crystallise or unmix.", "cell": "Number 3 of 6. One cell's values scatter about the glass's.", "atoms_in_the_cell": {"Ni": 57, "Si": 8, "Zr": 35}, "structure": {"method": "A learned potential's quench, relaxed in r²SCAN by VASP.", "cubic_cell_side_angstrom": 11.369, "positions_angstrom": {"Ni": [[1.38, 0.92, 9.26], [4.23, 7.8, 6.31], [5.97, 0.01, 0.22], [2.78, 1.1, 2.26], [10.08, 0.39, 11.14], [1.0, 5.04, 8.21], [4.1, 2.44, 0.74], [9.06, 2.56, 0.79], [5.31, 4.95, 9.11], [9.23, 8.62, 5.27], [5.94, 6.89, 10.86], [9.89, 5.0, 0.12], [0.52, 5.97, 5.55], [7.84, 1.07, 4.63], [6.52, 2.43, 0.91], [7.85, 1.17, 7.11], [4.84, 3.1, 2.83], [4.01, 4.21, 4.78], [10.99, 8.85, 9.75], [8.5, 6.54, 6.61], [11.03, 4.05, 4.16], [4.07, 10.0, 6.87], [8.56, 9.96, 10.51], [3.57, 4.99, 7.2], [4.72, 7.58, 1.67], [11.06, 10.4, 6.18], [7.13, 10.04, 4.18], [10.38, 4.43, 6.68], [1.78, 2.53, 0.26], [0.3, 2.65, 7.89], [4.04, 9.99, 1.71], [3.73, 0.86, 8.26], [6.55, 4.58, 3.65], [5.88, 2.59, 5.0], [2.98, 10.86, 4.02], [9.9, 11.14, 3.93], [8.92, 8.25, 8.51], [2.14, 6.99, 7.31], [11.22, 3.62, 1.69], [6.77, 8.74, 9.55], [3.88, 2.58, 6.51], [7.73, 4.59, 7.94], [2.75, 6.18, 1.97], [2.1, 9.08, 5.85], [1.05, 1.68, 4.16], [9.69, 2.23, 3.35], [9.28, 7.1, 1.93], [2.49, 8.46, 2.89], [6.76, 6.0, 1.55], [4.65, 9.2, 10.89], [11.14, 7.04, 0.04], [7.88, 10.46, 8.19], [1.68, 10.39, 1.62], [8.97, 9.16, 2.97], [2.97, 5.7, 9.5], [9.17, 2.79, 8.23], [5.34, 2.13, 10.17]], "Si": [[7.3, 2.52, 3.04], [0.76, 10.68, 10.8], [4.81, 5.79, 3.11], [8.67, 10.69, 5.95], [1.11, 7.14, 9.37], [9.81, 6.09, 4.83], [7.08, 6.59, 8.63], [3.49, 1.79, 4.41]], "Zr": [[3.32, 0.3, 11.07], [7.43, 7.12, 3.86], [0.51, 9.63, 3.93], [5.48, 10.77, 9.0], [4.5, 4.9, 0.41], [8.9, 4.61, 2.43], [0.28, 6.4, 2.68], [2.09, 9.72, 8.57], [1.6, 3.69, 5.96], [8.37, 0.28, 1.84], [10.8, 2.71, 10.27], [6.74, 9.1, 1.24], [1.91, 0.5, 6.44], [0.11, 1.05, 1.8], [8.18, 3.81, 5.48], [2.24, 3.73, 2.71], [2.34, 8.21, 0.25], [10.3, 1.69, 5.86], [5.37, 0.51, 2.71], [1.25, 5.03, 11.28], [2.72, 6.56, 4.75], [2.92, 3.14, 9.14], [10.41, 11.17, 8.52], [7.44, 4.31, 10.61], [10.01, 5.65, 8.9], [11.08, 7.93, 6.95], [7.87, 1.23, 10.05], [4.44, 7.54, 8.8], [5.57, 0.25, 5.88], [10.47, 9.34, 1.05], [4.78, 8.95, 4.05], [5.74, 5.67, 6.21], [5.98, 2.76, 7.86], [8.5, 7.27, 10.95], [6.84, 8.62, 6.7]]}}, "density": {"method": "The volume that VASP's r²SCAN gave after the learned potential's quench.", "known_error": "Against 31 measured amorphous metals it was 3% high on average, and its root-mean-square error in a change was 9%.", "g_per_cm3": 7.64}, "resistivity": {"method": "Calculated by the Kubo–Greenwood formula, in r²SCAN without spin, by our plane-wave PAW DFT code, at 500 eV on a shifted 3×3×3 mesh. The formula's delta function is broadened to a half-width of 0.1 eV at 1/e of its height. The conductivity is averaged over the axes. The structure is VASP's relaxed one, with no thermal motion, so the temperature enters only by the Fermi function. Spin–orbit coupling, localisation beyond the cell, and a real sample's impurities, voids and surfaces are left out.", "known_error": "It narrowly missed our bar on 93 measured amorphous metals with under 40% of Mn, Fe and Co. It was about 10% low on average, and the root-mean-square error of the logarithm was 26% (32% among films), against 53% for one constant. By a split made afterwards, the 71 that are based on transition metals give 21% against 28%, with 83% of clearly different pairs in the right order, where our bar is 85%. All ten that measure over 300 µΩ cm came out at 0.4 to 0.7 of that. Only one of the 93 held nitrogen, and none was a boride or phosphide of an early transition metal.", "cautions": ["Some of these results are doubtful; see the notes after them."], "at_300_k_microohm_cm": 178.0, "at_other_broadenings_microohm_cm": {"0.05 eV": 192.0, "0.2 eV": 170.0, "0.4 eV": 166.0}, "notes_on_the_results": {"cautions": ["In this cell, the program found no broadening at which the conductivity is level at 300 K.", "Among the checked alloys that were calculated at 100 to 200 µΩ cm, one constant did as well as this method (22%), so a small difference from another such alloy may not be real."]}}, "density_of_states": {"method": "Our sums over the same levels, in r²SCAN without spin, by our plane-wave PAW DFT code, each broadened by exp(−x²/s²) with s = 0.15 eV, and counting both spins.", "known_error": "It wasn't checked against measurements. A measured Sommerfeld coefficient is larger than the bare one, by the electrons' coupling to vibrations and spins.", "at_the_fermi_level_per_ev_and_atom": 0.71}, "run_times": ["r²SCAN ground state and Kubo–Greenwood sums in our DFT code (100 atoms): 229 s on 16 vCPUs (AMD EPYC)."]}